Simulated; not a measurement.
{"series": "β-hydride elimination, as the cover of the other sites changes (reaction: C(CH₃)₃* → H* + CH₂C(CH₃)₂(g); crystal: Si; face: (001)-2×1; other atom's group: H; top layers: with its top layer of Ge; at the two atoms of one dimer (Ge–C(CH₃)₃ and Ge–H))", "what_changes": "the cover of the other sites", "about": "These values are gathered from the members' own records, and the series may have further members that aren't given here. A pair of members is compared in the methods that have both. The methods disagree on it if two put it in opposite orders, each by more than any stated margin, and it's otherwise too close to tell if one is within that margin. Signs are counted likewise. A percentage is null where the mean size is within the margin. Agreement between methods doesn't show that they're right.", "quantities": [{"quantity": "the reaction energy, in eV", "methods_and_checks": ["Plane-wave PAW DFT on slabs in the DFT code, with no zero-point terms. A learned potential proposed the structures, r²SCAN+rVV10 converged them, and any other method is a single point on those. Too few measurements were found to check this sort of step. Against 2 barriers to ethylene's leaving from ethyl groups on Si(001), with and without Ge, with zero-point terms added and the lowest of our mechanisms for each, r²SCAN+rVV10 was off by 0.06 eV on average (3% of their mean size), and too high in 1. On the same structures the error was 0.17 eV (9%) in HSE06-D3(BJ), 0.16 eV (8%) in rev-vdW-DF2, 0.59 eV (31%) in RPBE. Both references rest on desorption peaks with an assumed prefactor, and are uncertain by about 15%. RPBE has no dispersion term, so can put a state that dispersion binds, as it does a large adsorbed molecule, far too high. The methods' agreement is therefore also counted without it."], "members": [{"member": "H", "r²SCAN+rVV10": 1.29, "HSE06-D3(BJ)": 1.41, "rev-vdW-DF2": 1.19, "RPBE": 0.31, "ωB97M-V": 1.34}, {"member": "none", "note": "Its own record lists a doubt.", "r²SCAN+rVV10": 1.53, "HSE06-D3(BJ)": 1.64, "rev-vdW-DF2": 1.42, "RPBE": 0.6}], "agreement": {"margin": 0.03, "all methods but RPBE": {"on_each_member's_sign": {"agree": 2, "disagree": 0}, "on_each_pair's_order": {"agree": 1, "disagree": 0}}, "all methods": {"on_each_member's_sign": {"agree": 2, "disagree": 0}, "on_each_pair's_order": {"agree": 1, "disagree": 0}}, "HSE06-D3(BJ) against r²SCAN+rVV10": {"on_each_member's_sign": {"agree": 2, "disagree": 0}, "on_each_pair's_order": {"agree": 1, "disagree": 0}, "mean_difference": 0.115, "mean_absolute_difference_as_percent_of_the_mean_size": 8.2, "mean_absolute_difference_in_changes_between_members_as_percent_of_their_mean_size": 4.2}, "rev-vdW-DF2 against r²SCAN+rVV10": {"on_each_member's_sign": {"agree": 2, "disagree": 0}, "on_each_pair's_order": {"agree": 1, "disagree": 0}, "mean_difference": -0.105, "mean_absolute_difference_as_percent_of_the_mean_size": 7.4, "mean_absolute_difference_in_changes_between_members_as_percent_of_their_mean_size": 4.2}, "RPBE against r²SCAN+rVV10": {"on_each_member's_sign": {"agree": 2, "disagree": 0}, "on_each_pair's_order": {"agree": 1, "disagree": 0}, "mean_difference": -0.955, "mean_absolute_difference_as_percent_of_the_mean_size": 67.7, "mean_absolute_difference_in_changes_between_members_as_percent_of_their_mean_size": 20.8}}}]}